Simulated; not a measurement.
{"formula": "Cu2MgGeTe4", "space_group": "I-42m", "property": "surface energy and band edges", "of": {"face": "(1 0 1)", "terminations": ["half a plane of Mg, with Te at 0.69 Å beneath it as cut", "half a plane of Mg, with Te at 0.68 Å beneath it as cut"]}, "method": {"name": "r²SCAN+rVV10 on a slab, with HSE06 for the band edges that are marked so", "program": "dft", "known_error": "In our tests on ten faces, ionisation energies were on average 0.4 eV off in HSE06 and 0.8 in r²SCAN, and up to 1.1 and 1.7 too low (MgO), and seven faces' affinities 0.3 and 0.4 eV off on average, and up to 0.9 and 1.2; the surface energy is untested."}, "notes": ["The band edges are the crystal's own, and leave out the face's states in the gap, which either side may hold.", "The cut leaves half of one plane on each side, and a face that ends in a whole plane can have very different values.", "The cut breaks 4.9 Cu–Te (2.56 Å) and 4.9 Mg–Te (2.79 Å) bonds per nm², for the two new faces together.", "The slab's two sides differ, so its energy and stress are their means, and any pair of numbers is in the order of the terminations.", "The slab is bare and stoichiometric. A learned potential (PET-OMat) chose its cut and starting positions, from which r²SCAN+rVV10 relaxed it, with its middle held. A reconstruction may have been missed.", "The remaining notes are on the crystal's structure and ground state.", "The ground state's two gaps alone don't show whether spin–orbit coupling has inverted the bands.", "r²SCAN+rVV10 puts Cu's and Ag's filled d levels too high, so such a compound's gap is typically 0.6 to 1.1 eV too narrow, and can close.", "With spin–orbit coupling a gap in r²SCAN+rVV10 is usually too narrow, unless the bands are inverted, so it needn't be nearer the real one than the gap without."], "caution": "Some of these results are doubtful; see the notes after them.", "values": {"mean_surface_energy_J_per_m2": 0.54, "ionisation_energy_eV": [5.12, 5.13], "electron_affinity_eV": [4.76, 4.77], "ionisation_energy_hse06_eV": [5.52, 5.53], "electron_affinity_hse06_eV": [4.64, 4.65], "filled_surface_states_above_valence_top_eV": 0.17, "mean_tensile_surface_stress_averaged_over_directions_N_per_m": -0.2, "outer_atoms_move_out_from_slab_middle_A": [{"Mg": -2.33}, {"Mg": -2.31}]}, "structure": {"cell": {"a": 6.142, "c": 11.887}, "sites": [["Cu", "4d", 0, 0.5, 0.25], ["Mg", "2a", 0, 0, 0], ["Ge", "2b", 0, 0, 0.5], ["Te", "8i", 0.2379, 0.2379, 0.3636]], "relaxed_in": "r²SCAN+rVV10", "starting_structure": "a calculated one from the Alexandria database", "slab": {"atoms": 64, "thickness_A": 21.8, "surface_cell": {"a": 7.36, "b": 11.39, "gamma": 101.3}}}, "ground_state": {"method": "r²SCAN+rVV10", "program": "dft", "energy_above_hull_meV_per_atom": 31, "magnetic_order": "none"}, "notes_on_the_results": {"notes": ["Those differ slightly, which adds to the error of any difference between the runs, and can by itself fail a check.", "Relaxing forms new Cu–Mg bonds of 2.61 Å.", "It moves Mg atoms by up to 2.6 Å, so the values are of a face that has rearranged, and may no longer end as it was cut.", "The values leave out spin–orbit coupling, which takes the crystal's gap from 0.36 to 0.21 eV, and can move both band edges. If it inverts the bands, the real face may have states that cross the gap.", "Another cut of this face gives 0.56 J/m²."]}, "run_times": {"this_property": ["The learned potential PET-OMat, first guess at the structure, which DFT may not use (8 atoms): 12 s on 4 vCPUs (Intel Xeon).", "The learned potential PET-OMat, screening and relaxations of candidate slabs, 4 runs (at most 128 atoms): from 53 s (1 face) to 5.5 min (13 faces) on 16 vCPUs (AMD EPYC), summing to 8.9 min.", "r²SCAN+rVV10 relaxation in a fixed cell, 4 runs (cell with vacuum): from 58 s (24 atoms, 9 k-points, 6 steps) to 8.7 min (24 atoms, 16 k-points, 5 steps) on 4 vCPUs, summing to 15 min.", "r²SCAN+rVV10 relaxation in a fixed cell (48 atoms, 6 k-points, cell with vacuum, 7 steps): 55 s on 16 vCPUs (AMD EPYC).", "r²SCAN+rVV10 single point, 10 runs: from 20 s (24 atoms, 9 k-points, cell with vacuum) to 13 min (48 atoms, 12 k-points, cell with vacuum) on 4 vCPUs, summing to 28 min.", "r²SCAN+rVV10 single point, 2 runs (40 atoms, cell with vacuum): 4 s (16 k-points) and 6 s (56 k-points) on one H100 GPU.", "r²SCAN+rVV10 single point with band energies, 3 runs (cell with vacuum): from 38 s (32 atoms, 25 k-points, bands at 16 k-points) to 3.2 min (64 atoms, 15 k-points, bands at 14 k-points) on 16 vCPUs (AMD EPYC), summing to 7.0 min.", "HSE06 single point with band energies (8 atoms, 75 k-points, bands at 2 k-points): 26 s on 16 vCPUs (AMD EPYC).", "HSE06 single point, 2 runs: 25 s (8 atoms, 75 k-points) and 8.0 min (24 atoms, 9 k-points, cell with vacuum) on 16 vCPUs (AMD EPYC).", "r²SCAN+rVV10 single point with band energies (8 atoms, 75 k-points, bands at 1 k-point): 10 s on 4 vCPUs (Intel Xeon 6975P-C).", "r²SCAN+rVV10 single point, 11 runs: from 27 s (48 atoms, 6 k-points, cell with vacuum) to 4.3 min (64 atoms, 40 k-points, cell with vacuum) on 16 vCPUs (AMD EPYC), summing to 16 min.", "r²SCAN+rVV10 single point, 3 runs: from 16 s (8 atoms, 128 k-points) to 52 s (16 atoms, 105 k-points) on 4 vCPUs (AMD EPYC), summing to 95 s.", "r²SCAN+rVV10 relaxation in a fixed cell, 4 runs (cell with vacuum, 6 steps): from 69 s (48 atoms, 8 k-points) to 2.2 min (64 atoms, 8 k-points) on 16 vCPUs (AMD EPYC), summing to 6.7 min.", "HSE06 single point, 3 runs (cell with vacuum): from 90 s (24 atoms, 9 k-points) to 12 min (48 atoms, 6 k-points) on 16 vCPUs, summing to 20 min.", "Together these used 21 vCPU-hours and 11 s of an H100.", "These runs were for 5 cuts of its faces together."]}}